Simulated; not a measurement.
{"formula": "CaTaF7", "space_group": "P2_1/m", "property": "phonon spectrum", "method": {"name": "harmonic phonons by finite displacements in r²SCAN", "program": "The DFT code for the forces and phonopy 4.13 for the interpolation, with our own scripts for the force constants and sums", "known_error": "In our tests of r²SCAN on insulators without moments, the highest optical frequency at Γ, without any longitudinal shift, was typically 1.3% from the measured one (91 crystals) and the entropy at 298 K 1.2% (62), with nine in ten within about 6 and 4%, but one soft polar mode was 30% too low."}, "notes": ["The force constants are from frozen waves at 8 distinct wavevectors, on a superlattice that is at least 9 Å across.", "The LO–TO splitting is from Born charges and ε∞ found by perturbation theory with r²SCAN.", "The optical frequencies at Γ are without the shift of the longitudinal modes.", "On a superlattice under 10 Å across the displacements may be off by 5% or more, since it has few of the long waves on which they rest.", "The sums over the modes are given whether or not the crystal survives to each temperature, and leave out anharmonicity and thermal expansion.", "An instability between the calculated wavevectors could be missed, as could a weak one to a uniform strain.", "The Debye temperature is that of a Debye spectrum with the same mean frequency, and can lie far from the usual one, which rests on the sound waves.", "The dispersion's lines are in the reciprocal axes of the conventional cell, and run from Γ up to the wave that doubles the primitive cell. A point with * is interpolated, which is least sure for the lowest branches, and can make a real mode imaginary. At ζ = 0 the longitudinal modes have their shift for that direction. On a superlattice under 10 Å across, a low mode with * can be off by half or more, as one was in our test of HfVGe.", "Wavevectors q are in the reciprocal axes of the conventional cell.", "The values leave out spin–orbit coupling.", "The remaining notes are on the crystal's structure and ground state.", "The gap of a halide in r²SCAN is typically 25 to 35% too narrow, by our tests."], "caution": "The crystal's structure or ground state is in some doubt; see the notes after the results.", "values": {"has_imaginary_modes": false, "highest_frequency_cm-1": 670, "optical_frequencies_at_gamma_cm-1": [62, 70, 90, 93, 103, 115, 121, 121, 129, 138, 145, 146, 150, 151, 163, 165, 180, 206, 207, 254, 257, 262, 268, 275, 291, 294, 304, 309, 318, 331, 331, 342, 342, 347, 385, 392, 395, 429, 456, 463, 478, 485, 493, 503, 520, 566, 568, 587, 600, 656, 667], "highest_longitudinal_frequency_at_gamma_cm-1": 669, "frequencies_at_zone_boundary_cm-1": {"q = (1/2, 0, 0)": [37, 62, 70, 86, 97, 103, 105, 107, 121, 122, 135, 136, 152, 157, 163, 164, 164, 180, 191, 193, 213, 224, 230, 252, 279, 280, 287, 289, 300, 315, 316, 322, 327, 329, 333, 348, 353, 379, 391, 392, 422, 450, 478, 484, 491, 499, 523, 526, 562, 566, 568, 637, 662, 664], "q = (0, 1/2, 0)": [39, 39, 61, 61, 80, 80, 108, 108, 124, 124, 130, 130, 143, 143, 147, 147, 167, 167, 171, 171, 210, 210, 265, 265, 274, 274, 281, 281, 302, 302, 319, 319, 324, 324, 344, 344, 377, 377, 389, 389, 450, 450, 468, 468, 490, 490, 512, 512, 568, 568, 635, 635, 661, 661], "q = (0, 1/2, 1/2)": [39, 39, 62, 62, 94, 94, 103, 103, 125, 125, 131, 131, 143, 143, 150, 150, 160, 160, 176, 176, 236, 236, 259, 259, 277, 277, 281, 281, 290, 290, 313, 313, 329, 329, 338, 338, 378, 378, 388, 388, 448, 448, 467, 467, 479, 479, 530, 530, 560, 560, 639, 639, 665, 665], "q = (0, 0, 1/2)": [47, 53, 61, 68, 68, 84, 100, 101, 123, 128, 136, 138, 140, 144, 153, 154, 155, 159, 159, 168, 222, 223, 264, 266, 270, 275, 287, 293, 302, 304, 305, 307, 316, 328, 338, 358, 361, 384, 388, 391, 430, 459, 473, 474, 477, 480, 545, 552, 575, 579, 585, 639, 662, 665], "q = (1/2, 1/2, 1/2)": [47, 47, 62, 62, 83, 83, 107, 107, 122, 122, 134, 134, 155, 155, 161, 161, 167, 167, 181, 181, 207, 207, 254, 254, 266, 266, 303, 303, 307, 307, 323, 323, 333, 333, 345, 345, 356, 356, 389, 389, 435, 435, 477, 477, 503, 503, 529, 529, 567, 567, 604, 604, 657, 657], "q = (1/2, 1/2, 0)": [62, 62, 71, 71, 95, 95, 106, 106, 130, 130, 143, 143, 146, 146, 157, 157, 170, 170, 186, 186, 209, 209, 248, 248, 278, 278, 297, 297, 310, 310, 315, 315, 328, 328, 338, 338, 366, 366, 386, 386, 436, 436, 484, 484, 499, 499, 516, 516, 566, 566, 612, 612, 659, 659], "q = (1/2, 0, 1/2)": [67, 68, 70, 71, 72, 87, 94, 98, 114, 120, 127, 145, 146, 162, 164, 167, 174, 174, 178, 187, 206, 207, 242, 273, 275, 281, 285, 294, 303, 316, 318, 320, 326, 335, 342, 345, 363, 373, 377, 386, 422, 449, 471, 484, 489, 522, 531, 536, 567, 568, 574, 620, 654, 662]}, "dispersion_cm-1": {"(ζ, 0, 0)": {"ζ = 0": [0, 0, 0, 62, 70, 90, 93, 103, 115, 121, 122, 129, 138, 145, 146, 150, 163, 165, 179, 188, 207, 235, 254, 257, 262, 275, 290, 294, 304, 307, 309, 318, 331, 331, 342, 342, 360, 388, 392, 395, 429, 456, 463, 479, 485, 496, 520, 544, 566, 568, 587, 641, 667, 668], "ζ = 1/4*": [21, 48, 63, 70, 87, 99, 100, 103, 114, 116, 128, 140, 145, 151, 151, 155, 163, 178, 181, 193, 206, 228, 244, 255, 274, 274, 288, 297, 300, 312, 316, 316, 325, 337, 338, 345, 354, 383, 392, 393, 425, 451, 471, 481, 492, 493, 521, 541, 561, 566, 579, 639, 663, 668], "ζ = 1/2": [37, 62, 70, 86, 97, 103, 105, 107, 121, 122, 135, 136, 152, 157, 163, 164, 164, 180, 191, 193, 213, 224, 230, 252, 279, 280, 287, 289, 300, 315, 316, 322, 327, 329, 333, 348, 353, 379, 391, 392, 422, 450, 478, 484, 491, 499, 523, 526, 562, 566, 568, 637, 662, 664]}, "(0, ζ, 0)": {"ζ = 0": [0, 0, 0, 62, 70, 90, 93, 104, 115, 121, 129, 134, 138, 145, 150, 151, 163, 164, 180, 200, 206, 207, 254, 262, 268, 275, 291, 294, 297, 306, 312, 318, 331, 331, 342, 347, 354, 385, 392, 395, 443, 456, 463, 479, 485, 493, 503, 520, 566, 587, 600, 651, 656, 667], "ζ = 1/4*": [19, 33, 43, 64, 74, 80, 102, 111, 114, 120, 129, 137, 139, 144, 149, 154, 158, 163, 177, 188, 207, 211, 259, 263, 267, 276, 288, 293, 295, 301, 316, 324, 325, 329, 337, 349, 364, 385, 388, 393, 446, 454, 465, 473, 486, 498, 501, 518, 566, 576, 616, 647, 657, 665], "ζ = 1/2": [39, 39, 61, 61, 80, 80, 108, 108, 124, 124, 130, 130, 143, 143, 147, 147, 167, 167, 171, 171, 210, 210, 265, 265, 274, 274, 281, 281, 302, 302, 319, 319, 324, 324, 344, 344, 377, 377, 389, 389, 450, 450, 468, 468, 490, 490, 512, 512, 568, 568, 635, 635, 661, 661]}, "(0, 0, ζ)": {"ζ = 0": [0, 0, 0, 62, 70, 90, 93, 103, 115, 121, 124, 129, 138, 145, 146, 150, 157, 163, 165, 181, 207, 254, 257, 259, 262, 275, 275, 294, 304, 309, 317, 318, 331, 337, 342, 342, 354, 385, 392, 395, 429, 456, 463, 479, 485, 503, 520, 562, 566, 568, 587, 639, 660, 667], "ζ = 1/4*": [30, 34, 55, 64, 72, 75, 96, 107, 124, 125, 128, 129, 140, 142, 145, 153, 157, 159, 169, 171, 211, 245, 256, 265, 266, 272, 278, 298, 303, 307, 312, 313, 319, 333, 339, 354, 356, 384, 390, 393, 430, 455, 469, 478, 482, 486, 536, 556, 571, 577, 584, 639, 661, 666], "ζ = 1/2": [47, 53, 61, 68, 68, 84, 100, 101, 123, 128, 136, 138, 140, 144, 153, 154, 155, 159, 159, 168, 222, 223, 264, 266, 270, 275, 287, 293, 302, 304, 305, 307, 316, 328, 338, 358, 361, 384, 388, 391, 430, 459, 473, 474, 477, 480, 545, 552, 575, 579, 585, 639, 662, 665]}}, "density_of_states": {"bin_width_cm-1": 40, "percent_of_modes": [1, 7, 8, 13, 8, 4, 7, 11, 9, 7, 2, 5, 5, 3, 5, 2, 4]}, "mean_frequency_cm-1": 299, "mean_frequency_by_element_cm-1": {"Ca": 176, "Ta": 199, "F": 331}, "debye_temperature_of_the_mean_frequency_K": 574, "widest_gap_cm-1": 26, "branch_groups": [{"branches": 40, "range_cm-1": [0, 395], "kinetic_energy_percent": {"F": 72, "Ca": 15, "Ta": 13}}, {"branches": 14, "range_cm-1": [421, 670], "kinetic_energy_percent": {"F": 94}}], "zero_point_energy_meV_per_atom": 55.6, "vibrational_free_energy_meV_per_atom": {"50 K": 55, "100 K": 53, "200 K": 41, "298 K": 21, "600 K": -79, "1000 K": -269}, "vibrational_entropy_J_per_K_mol_atoms": {"50 K": 2.2, "100 K": 6.8, "200 K": 16.0, "298 K": 23.5, "600 K": 39.1, "1000 K": 51.4}, "isochoric_heat_capacity_J_per_K_mol_atoms": {"50 K": 4.1, "100 K": 9.7, "200 K": 17.0, "298 K": 20.4, "600 K": 23.6, "1000 K": 24.4}, "isochoric_specific_heat_at_298_K_J_per_g_K": 0.519, "mean_on_site_force_constant_N_per_m": {"Ca": 85, "Ta": 736, "F": 155}, "rms_displacement_along_one_axis_at_298_K_Å": {"Ca": 0.106, "Ta": 0.083, "F": 0.124}, "rms_displacement_along_one_axis_at_0_K_Å": {"Ca": 0.053, "Ta": 0.031, "F": 0.064}, "rms_displacement_by_axis_at_298_K_Å": {"Ca": {"a": 0.108, "b": 0.114, "c": 0.094}, "Ta": {"a": 0.079, "b": 0.092, "c": 0.077}, "F": {"a": 0.119, "b": 0.134, "c": 0.119}}}, "structure": {"cell": {"a": 4.758, "b": 7.04, "c": 6.505, "beta": 94.57}, "sites": [["Ca", "2e", 0.028, 0.25, 0.3208], ["Ta", "2e", 0.4762, 0.25, 0.7805], ["F", "2e", 0.1734, 0.25, 0.9576], ["F", "2e", 0.6041, 0.25, 0.4982], ["F", "2e", 0.6684, 0.25, 0.0602], ["F", "4f", 0.1942, 0.0753, 0.6316], ["F", "4f", 0.3125, 0.5184, 0.2159]], "relaxed_in": "r²SCAN", "starting_structure": "a guess, made by putting other elements into another crystal's structure, and relaxing or resizing it with learned potentials"}, "ground_state": {"method": "r²SCAN", "program": "dft", "energy_above_hull_meV_per_atom": 14, "magnetic_order": "none"}, "notes_on_the_results": {"notes": ["The zone's boundary is listed only where a wave doubles the cell. The softest mode there has 51% of its kinetic energy on Ta and 47% on F, and moves the atoms mostly along b. F moves furthest.", "The remaining notes are on the crystal's structure and ground state.", "The crystal lies 14 meV per atom above another structure of this formula, one from the Materials Project in space group P2_1/c."]}, "run_times": {"this_property": ["r²SCAN single point, 33 runs (18 atoms, 64 k-points): 16 to 24 s each on 4 vCPUs (AMD EPYC), summing to 11 min.", "r²SCAN single point, 104 runs (36 atoms, 32 k-points): 7 to 18 s each on 16 vCPUs (AMD EPYC), summing to 23 min.", "r²SCAN DFPT permittivity and Born charges with their ground state (18 atoms, 48 k-points, further k-points of its own for the field's response): 11 s on 16 vCPUs (AMD EPYC).", "phonopy, phonon spectrum and thermal properties from given force constants (18 atoms): 7 s on 4 vCPUs (AMD EPYC).", "phonopy, phonon density of states from given force constants (18 atoms): 4 s on 4 vCPUs (AMD EPYC).", "phonopy, phonon dispersion from given force constants (18 atoms): 2 s on 4 vCPUs (AMD EPYC).", "Together these used 7.0 vCPU-hours."]}}